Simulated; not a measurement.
{"formula": "Cs2PbNp3S8", "space_group": "R3m", "property": "band gap", "method": {"name": "HSE06, without phonons or spin–orbit coupling", "program": "dft", "known_error": "We have no test on such magnets, and in our tests on four magnetic dioxides of actinides HSE06 missed the measured gap by 0.3 eV on average."}, "notes": ["Whether the gap is direct is judged in the zone of the magnetic cell, which is twice as large as the crystal's primitive cell and folds its bands.", "Spin–orbit coupling, which is left out, splits a partly filled f shell, and may change this gap markedly.", "The remaining notes are on the crystal's structure and ground state.", "A partly filled 5f shell has several states in r²SCAN, and a calculation can end in one that is up to 0.1 eV per atom above the lowest, with another gap and another ranking of the magnetic orders.", "The ground state's moments on neptunium are the spins alone, without the orbital moments that spin–orbit coupling brings. The real moments on neptunium, and their order, may be quite different, or they may vanish.", "r²SCAN puts the filled 5f levels of neptunium too high and the empty ones too low, so the real gap may be much wider than r²SCAN's.", "r²SCAN+rVV10 can choose the wrong magnetic order, or give one to a crystal that really has none."], "structure": {"cell": {"a": 8.105, "c": 25.029}, "sites": [["Cs", "3a", 0, 0, 0], ["Cs", "3a", 0, 0, 0.3565], ["Pb", "3a", 0, 0, 0.6007], ["Np", "9b", 0.1686, 0.8314, 0.8299], ["S", "3a", 0, 0, 0.2217], ["S", "3a", 0, 0, 0.7743], ["S", "9b", 0.1536, 0.8464, 0.1087], ["S", "9b", 0.1749, 0.8251, 0.5572]], "relaxed_in": "r²SCAN+rVV10", "starting_structure": "a calculated one from the Alexandria database"}, "values": {"band_gap_eV": 2.3, "gap_type": "indirect, but nearly direct", "least_direct_gap_eV": 2.32, "band_gap_with_spin_orbit_eV": null}, "ground_state": {"method": "r²SCAN+rVV10", "program": "dft", "energy_above_hull_meV_per_atom": 97, "band_gap_eV": 1.06, "band_gap_with_spin_orbit_eV": 0.94, "magnetic_order": "antiferromagnetic"}, "notes_on_the_results": {"notes": ["HSE06 with spin–orbit coupling isn't set up here for magnets. The change that the coupling makes in r²SCAN+rVV10 would leave a gap of 2.18 eV, but what it does to this partly filled shell there needn't hold in HSE06."]}, "run_times": {"this_property": ["HSE06 single point with band energies, 2 runs (28 atoms, 8 k-points, bands at 4 k-points, spin-polarised): 27 to 42 min each on 32 vCPUs (Intel Xeon).", "PBEsol+U single point, 2 runs (28 atoms, 4 k-points, spin-polarised): 75 s to 10 min each on 4 vCPUs (Intel Xeon).", "PBEsol+U search for the lowest filling of the orbitals (28 atoms, 4 k-points, spin-polarised, light settings): 18 min on 4 vCPUs (Intel Xeon).", "Together these used 39 vCPU-hours."]}}